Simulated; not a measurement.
{"formula": "CaNi4Sn12", "space_group": "Im-3", "property": "optical response and colour of a metal", "method": {"name": "r²SCAN", "program": "dft", "known_error": "In our tests on 21 metals, its reflectance near 633 nm missed the measured one by 4 percentage points in the median, but by 19 to 28 in copper, TiN and AuAl₂, and in an earlier test by 38 in VN."}, "notes": ["The spectrum is that of independent particles, without local fields or spin–orbit coupling. The free electrons' damping isn't calculated, but taken as 0.1 eV. The transitions between bands are smeared by 0.1 eV, and their lifetimes, which would smooth peaks and dips, are left out.", "A reflectance is a flat surface's at normal incidence, and the colour is that of its mirror reflection in daylight. They and ε are means over polarisations. The film is free-standing and has that mean ε, and the sunlight is AM1.5G. The sphere is far smaller than the wavelength, and a value for a range is a mean over photon energy.", "The lowest plasmon is taken as the first energy at which ε₁ rises through zero with an ε₂ under 2, or under 5 if that zero is sharp. The strongest peak of energy loss can lie far higher. Over 8 eV ε₁ often grazes zero, so the plasmon can be many eV wide, and another zero could have counted. Its energy hasn't been tested against measurement.", "The remaining notes are on the crystal's structure and ground state.", "r²SCAN puts grey tin, the reference for Sn, about 0.1 eV per atom too far below white tin, the metal (against the real difference in Mehl et al., arXiv:2010.07168). So a metal's formation energy can be about 0.1 eV too high for each Sn atom, as our fit to measured intermetallics also finds, with a wide scatter. That changes its energy above the hull only where elemental Sn is a competing phase."], "structure": {"cell": {"a": 9.181}, "sites": [["Ca", "2a", 0, 0, 0], ["Ni", "8c", 0.25, 0.25, 0.25], ["Sn", "24g", 0, 0.1671, 0.3363]], "relaxed_in": "r²SCAN", "starting_structure": "a calculated one from the Alexandria database"}, "values": {"unscreened_plasma_energy_of_free_electrons_eV": 3.47, "lowest_plasmon_eV": 14.16, "interband_onset_eV": null, "reflectance_percent": {"450 nm": 66, "550 nm": 66, "633 nm": 67, "650 nm": 66}, "permittivity_at_633_nm": {"ε1": -9.7, "ε2": 31}, "interband_ε2": {"0.5 eV": 130, "0.75 eV": 75, "1 eV": 57, "1.25 eV": 43, "1.5 eV": 39, "2 eV": 30, "3 eV": 15, "5 eV": 5.0}, "plasmonic_quality_−ε1/ε2_at_633_nm": 0.31, "colour_CIELAB": {"L*": 85, "a*": -1, "b*": 0, "C*": 1}, "sunlight_absorbed_by_an_opaque_piece_percent": 31, "daylight_through_a_10_nm_film_percent": 14, "absorption_of_a_small_sphere_in_water_um2_per_um3": {"400 to 700 nm": 11, "700 to 1350 nm": 3.4}, "mean_interband_ε2_from_800_to_2500_nm": 61}, "ground_state": {"method": "r²SCAN", "program": "dft", "energy_above_hull_meV_per_atom": 51, "magnetic_order": "none"}, "notes_on_the_results": {"notes": ["With the transitions between bands, the lowest plasmon lies at 14.16 eV, where the mean ε₁ rises through zero and ε₂, with the free electrons' part, is 0.35.", "The mean ε₂ of the transitions between bands is already over 1 at 0.3 eV, the lowest energy that is looked at, so no onset is given. A clear window, in which it stays under 1 just above the plasmon, is looked for only where the plasmon lies under 5 eV.", "The absorption of a small sphere of it in water has no strong, clear peak between 0.5 and 5 eV, but rises to 85 μm² per μm³ by 5 eV. The sphere's plasmon needs ε₁ near −3.5 and a small ε₂."]}, "run_times": {"this_property": ["r²SCAN single point with independent-particle optics (17 atoms, 6×6×6 k-mesh, 262 bands, k·p interpolation between the k-points): 1.7 min on 4 vCPUs (AMD EPYC)."]}}